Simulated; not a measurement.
{"formula": "La2PtAs", "space_group": "Cmcm", "property": "relaxed structure and formation energy", "method": {"name": "r²SCAN+rVV10", "program": "our DFT code"}, "notes": ["A learned potential took the relaxation's first steps, and DFT finished it. No distortion of lower symmetry was looked for, except any that an order of spins or orbitals brings, so the crystal may be unstable against one.", "The values with spin–orbit coupling rest on a further run, with no atom moved. All the others leave it out. In our tests on six compounds, our DFT code and VASP differed by 0.01 eV per atom on average in the coupling's effect on the formation energy.", "The hull is built from a list of measured and predicted phases of these elements, in the same method. Most of those were relaxed by a learned potential and then loosely by DFT, which in a few left the potential's cell as it was.", "In our tests the cohesive energies of 22 transition metals missed by 0.4 eV per atom on average, and a compound carries its elements' errors in proportion.", "The states at the Fermi level are averaged over about 0.1 eV.", "A label such as La1 counts that element's sites, in the structure's order.", "The formation energy is relative to double hcp La, fcc Pt and grey As.", "Our list of phases has no other structure of this formula, so none was compared."], "values": {"formation_energy_eV_per_atom": -1.458, "energy_above_hull_meV_per_atom": 77, "cohesive_energy_eV_per_atom": 5.87, "band_gap_eV": 0.0, "states_at_fermi_level_per_eV_per_atom": 0.73, "unenhanced_sommerfeld_coefficient_mJ_per_K2_per_mol_of_atoms": 1.73, "density_g_per_cm3": 8.37, "volume_Å3_per_atom": 27.19, "magnetic_order": "none", "formation_energy_with_spin_orbit_eV_per_atom": -1.441, "band_gap_with_spin_orbit_eV": 0.0, "states_at_fermi_level_with_spin_orbit_per_eV_per_atom": 0.58, "dimensions_of_bonding": 3, "is_polar": false, "nearest_neighbours_Å": {"La–As": 3.0, "Pt–Pt": 3.03}, "neighbours": {"La1": "1 As at 3.00 Å, 6 Pt (4 at 3.06 and 2 at 3.25 Å) and 2 La at 3.66 Å", "La2": "5 As (4 at 3.03 and 1 at 3.06 Å) and 1 Pt at 3.29 Å", "Pt": "2 Pt at 3.03 Å and 7 La (4 at 3.06, 2 at 3.25 and 1 at 3.29 Å)", "As": "6 La (1 at 3.00, 4 at 3.03 and 1 at 3.06 Å) [AsLa₆ octahedron, angles 87 to 93°]"}, "lowest_mixture_of_other_formulas": [{"formula": "LaAs", "space_group": "Fm-3m", "share_of_atoms": 0.5, "formation_energy_eV_per_atom": -1.834, "structure_is_from": "the Materials Project"}, {"formula": "LaPt", "space_group": "Cmcm", "share_of_atoms": 0.5, "formation_energy_eV_per_atom": -1.237, "structure_is_from": "the Materials Project"}], "energy_above_that_mixture_meV_per_atom": 77}, "structure": {"cell": {"a": 4.161, "b": 23.693, "c": 4.412}, "sites": [["La", "4c", 0, 0.0616, 0.25], ["La", "4c", 0, 0.3171, 0.25], ["Pt", "4c", 0, 0.4561, 0.25], ["As", "4c", 0, 0.1881, 0.25]], "relaxed_in": "r²SCAN+rVV10", "before_relaxation": {"source": "a calculated one from the Alexandria database", "space_group": "Cmcm", "cell": {"a": 4.171, "b": 24.004, "c": 4.422}, "sites": [["La", "4c", 0, 0.0631, 0.25], ["La", "4c", 0, 0.3158, 0.25], ["Pt", "4c", 0, 0.457, 0.25], ["As", "4c", 0, 0.1882, 0.25]]}}, "notes_on_the_results": {"notes": ["Through its 1 As, La1 shares corners with 5 La (La–As–La 88 to 180°). Through its 5 As, La2 shares edges with 8 La, and corners with 9 La (La–As–La 88 to 180°). That count leaves out Pt.", "No lower state came from starting with parallel or opposed spins."], "on_the_method": {"known_error": "On compounds with a large volume per atom in our tests, it missed measured formation enthalpies by 0.06 eV per atom and volumes by 1.7% on average. Its competing phases and elements may have used any of our builds. Put on one zero, their energies agreed within 0.13 meV per atom in nine of ten, but about one magnetic run in fifty ended in another state."}}, "run_times": {"relaxation_and_ground_state": ["The learned potential PET-MAD, first guess at the structure, which DFT may not use (8 atoms): 9 s on 4 vCPUs (Intel Xeon).", "Our DFT code, r²SCAN+rVV10 single point, 6 runs (8 atoms): from 13 s (160 k-points, light settings) to 31 s (160 k-points, spin-polarised, light settings) on 4 vCPUs (AMD EPYC), summing to 2.3 min.", "Our DFT code, r²SCAN+rVV10 single point, 5 runs: from 10 s (8 atoms, 480 k-points) to 20 s (16 atoms, 80 k-points, spin-polarised, light settings) on 16 vCPUs (AMD EPYC), summing to 79 s.", "Our DFT code, r²SCAN+rVV10 relaxation (8 atoms, 243 k-points, 4 steps): 12 s on 16 vCPUs (AMD EPYC).", "Our DFT code, r²SCAN+rVV10 single point with band energies (8 atoms, 200 k-points, bands at 236 k-points): 17 s on 16 vCPUs (AMD EPYC).", "Our DFT code, r²SCAN+rVV10 single point with density of states (8 atoms, 100 k-points, 800-point k-mesh for the density of states): 10 s on 16 vCPUs (AMD EPYC).", "Our DFT code, r²SCAN+rVV10+SOC single point with density of states (8 atoms, 100 k-points, 800-point k-mesh for the density of states): 33 s on 16 vCPUs (AMD EPYC).", "Together these used 50 vCPU-minutes."]}}